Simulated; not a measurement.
{"formula": "BaAl2SiS6", "space_group": "P1", "property": "refractive index and optical absorption", "method": {"name": "r²SCAN by independent particles, moved to HSE06's gap, without excitons, local fields, phonons or spin–orbit coupling", "program": "dft", "known_error": "In our tests on 54 crystals with direct gaps over 1.2 eV, it missed the refractive index measured below the gap by 3% on average, while Abbe numbers were about a quarter too high, and absorption near the edge was often only half the measured."}, "notes": ["The onsets share the error of HSE06's gap. In our tests on 150 semiconductors to which it gave 1 to 4 eV, HSE06 missed the measured gap by 0.3 eV on average, and was up to about 1 eV too narrow in ionic ones.", "Coordinates of k are in the reciprocal axes of the conventional cell.", "The remaining notes are on the crystal's structure and ground state.", "The gap in r²SCAN is typically 20 to 30% too narrow, by our tests."], "structure": {"cell": {"a": 6.157, "b": 6.241, "c": 6.398, "alpha": 99.28, "beta": 103.82, "gamma": 98.17}, "sites": [["Ba", "1a", 0, 0, 0], ["Al", "1a", 0.5247, 0.3865, 0.8238], ["Al", "1a", 0.7869, 0.5255, 0.4163], ["Si", "1a", 0.3699, 0.8133, 0.556], ["S", "1a", 0.1092, 0.5936, 0.2998], ["S", "1a", 0.2458, 0.1172, 0.5817], ["S", "1a", 0.4219, 0.7231, 0.8681], ["S", "1a", 0.5653, 0.2629, 0.1372], ["S", "1a", 0.6788, 0.858, 0.4637], ["S", "1a", 0.8582, 0.4332, 0.7454]], "relaxed_in": "r²SCAN", "starting_structure": "a guess, made by putting other elements into another crystal's structure, and relaxing or resizing it with learned potentials"}, "values": {"refractive_index_at_long_wavelengths": 2.18, "electronic_permittivity": 4.77, "refractive_index_at_589_nm": 2.26, "refractive_index_at_589_nm_by_polarisation": {"at 24° from c": 2.24, "at 41° from a": 2.25, "at 60° from a": 2.28}, "birefringence_at_long_wavelengths": 0.027, "birefringence_at_589_nm": 0.031, "abbe_number": 23, "onset_of_direct_absorption_at_1_per_μm_eV": 4.3, "onset_above_band_gap_eV": 0.47, "onset_of_direct_absorption_at_10_per_μm_eV": 4.89, "direct_absorption_at_589_nm_per_μm": 0, "efficiency_of_an_ideal_solar_cell_0.5_μm_thick_by_direct_absorption_percent": 0.0}, "ground_state": {"method": "r²SCAN", "program": "dft", "energy_above_hull_meV_per_atom": 0, "magnetic_order": "none"}, "notes_on_the_results": {"notes": ["Every transition is moved up by 0.57 eV, which makes the least direct gap 3.96 eV, as in HSE06. The band gap in HSE06 is 3.83 eV, and without phonons nothing is absorbed between the two.", "The transition across r²SCAN's least direct gap, at the zone-boundary point k = (0, 0.5, −0.5), is weak: its Kane energy 2|p|²/m is 0.21 eV, as a mean over polarisations. The first transition at that point whose mean Kane energy is 1 eV or more lies 2.03 eV higher.", "Direct absorption that is under 1 per μm, but can still matter in a thick piece, begins at the least direct gap of 3.96 eV.", "Some polarisation reaches 1 per μm at 4.14 eV, and at 4.40 eV all of them do, a spread of 0.27 eV. The first polarisation lies at 36° from a and the last at 50° from a, 80° apart.", "Up to 11 eV, the mean ε₂, smoothed, has a peak of 9.2 at 6.7 eV."]}, "run_times": {"this_property": ["HSE06 single point with band energies (10 atoms, 3×3×3 k-mesh, bands at 8 k-points): 23 s on 16 vCPUs (AMD EPYC).", "r²SCAN single point with independent-particle optics, 2 runs (10 atoms, 96 k-points): 28 s (1 k-point for the optics, 25 empty bands) and 4.3 min (49 empty bands) on 4 vCPUs (AMD EPYC).", "Together these used 25 vCPU-minutes."]}}